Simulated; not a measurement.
{"fragment": "Al(CH3)Cp", "formula": "AlC6H8", "abbreviations": {"Cp": "cyclopentadienyl, C5H5"}, "face": "γ-TiAl(110)", "about": "Part of a network of reactions for the thermal atomic layer deposition of TiAl on itself. The slab was cut from the crystal at rev-vdW-DF2's lattice (a = 2.808, c = 4.064 Å), and is 8.4 Å thick, with its lowest 57% of atoms held and Al outermost. Its indices are those of the usual four-atom cell, whose a is √2 times that one. In rev-vdW-DF2 it had the lowest surface energy, by only 1 to 3%, of 8 endings of 5 low-index faces that aren't polar, each in its smallest cell, at chemical potentials midway between those of the film's equilibria with its two neighbouring solids. In rev-vdW-DF2's tests of this slab with Cl, CO and an adatom, a finer k-mesh than the energies' moved an energy of adsorption by up to 0.02 eV (1.3%), a wider cell (where the site was the same) by 0.02 eV (1.4%), and more held layers by 0.09 eV (6.0%), where the percentages are of those energies' mean size. The film is taken to be this form of the crystal, though it may grow in another, or be amorphous. The clean slab has no moment in rev-vdW-DF2, but r²SCAN+rVV10 has a magnetic state that is 5 meV an atom lower, which isn't used.", "method": "Plane-wave PAW DFT. rev-vdW-DF2 made the structures and vibrations, from starts that learned potentials proposed, and r²SCAN+rVV10, optB88-vdW and RPBE are single points on those structures. optB88-vdW is close kin to rev-vdW-DF2, so their agreement shows little, and RPBE has no dispersion, so it binds large fragments too weakly. A star marks what is adsorbed. Each fragment is alone in its cell on a clean face, where a film that grows is crowded and rough. Energies are electronic, with no zero-point energy unless they say so. The slab is Al48Ti36, with its lowest 48 atoms held, in a cell of 1.37 nm² by 25 Å, with a dipole correction. Its k-mesh is 2×2 shifted for structures and 3×3 for energies, which are extrapolated from a Gaussian smearing of 0.2 eV. Each energy had a search for lower electronic states. rev-vdW-DF2's also tested for a magnet, and the other methods have spin only where it found one. Free molecules and solids were relaxed in rev-vdW-DF2 too, in cells and meshes of their own, and each method has one cutoff for them and the slab. Atoms count as bonded within 1.22 times the sum of their covalent radii plus 0.1 Å, and hollows of different stacking aren't told apart. Wavenumbers are with the slab held still, so by the reduced mass the stretch of a bond to one of its atoms is too low, by up to about half where that atom is much the lighter.", "search": "The learned potential PET-MAD relaxed 112 starts, which were made by docking it at random sites. It then tried 96 changes to the lowest. Another learned potential relaxed 144 more starts. DFT relaxed 5 of the proposed structures.", "known_errors": ["Against 9 binding energies of H, O and small molecules on Ru, Rh and Ir, derived from measurements, the mean absolute error was 0.33 eV (29% of the mean size) in rev-vdW-DF2, 0.49 (43%) in r²SCAN+rVV10, 0.33 (29%) in optB88-vdW and 0.29 (25%) in RPBE. In rev-vdW-DF2, all of them were too strong. RPBE's error is mostly that of NH₃ and two alkanes, which it binds too weakly or not at all. In rev-vdW-DF2, 7 differences between them of over 0.2 eV (0.61 on average) were 25% off, and 100% had the right sign. So rev-vdW-DF2 missed our pass mark (0.2 eV and 25%, with differences under 50% off and 85% right in sign). Trends between faces are barely tested. No measured case had a halogen, a precursor or a large ligand, or was on Mo or a compound.", "In all 26 whole reactions that were checked against tabulated enthalpies (of metal halides, carbonyls and RuO₄), all four methods put the way from the gaseous precursor to the film too far uphill, by a mean 1.6 to 1.9 eV a molecule (47% to 57% of the mean size). Their spread doesn't show this error, and how it's shared among the steps is unknown.", "A random 75 early fragments were searched again, about three times as hard and from another seed. In rev-vdW-DF2 that found a state over 0.1 eV lower (3% of a mean formation energy) in 6 of them, by at most 0.8 eV. The larger ones among them had had about 50 to 65 starts on PET-MAD, where later ones have 112."], "first_starts_that_became_something_else_on_PET-MAD": {"Al(cyclo[CCHCHCHCH])(CH3)* + H*": 4, "Al(CH3)* + (Cp)*": 1}, "formation_energy_eV": {"reaction": "Al(solid) + 6 CH4(g) → Al(CH3)(Cp)* + 8 H2(g)", "rev-vdW-DF2": 5.26, "r²SCAN+rVV10": 5.93, "optB88-vdW": 5.14, "RPBE": 6.88, "range": "1.74 eV, 30% of their mean size (0.79 eV without RPBE)", "signs": "agree"}, "in_rev-vdW-DF2": {"bonded": "Al to 3 Al and 1 Ti; C to 1 Al", "bonds_to_the_slab_Å": {"Al1–Al(s)": [2.58, 2.85, 2.92], "Al1–Ti(s)": [2.63], "C2–Al(s)": [2.42]}, "own_bonds_Å": {"Al1–C2": 2.1, "Al1–C8": 2.15, "C6–C8": 1.45, "C8–C10": 1.44, "C10–C12": 1.4, "C6–C14": 1.4, "C12–C14": 1.43}, "bader_charge_e": -0.62, "bader_charges_e": {"Al1": 0.93, "C2": -0.81, "C6": -0.14, "C8": -0.43, "C10": -0.11, "C12": -0.17, "C14": -0.1}, "work_function_eV": {"clean": 4.29, "with_it": 3.91}, "d_band_centre_of_the_bonded_atoms_when_clean_eV": 1.13, "largest_move_of_a_slab_atom_Å": 0.15, "wavenumbers_cm-1": "44 63 66 95 123 148 149 184 211 217 275 368 453 568 590 593 601 731 760 761 819 822 851 870 976 999 1047 1056 1105 1205 1238 1321 1364 1375 1395 1403 1447 2883 2930 2984 3092 3113 3119 3129 3138", "poses_and_their_eV_above_it_on_the_structures_mesh": [["Al to 3 Al and 1 Ti; C to 1 Al", 0.0], ["Al to 4 Al and 1 Ti; C to 1 Al", 0.0], ["Al to 4 Al and 1 Ti; C to 1 Al", 0.13]], "structure_Å": "Al1 0.00 0.00 1.34; C2 1.52 -0.97 2.42; H3 0.96 -1.74 2.99; H4 1.86 -0.18 3.11; H5 2.46 -1.49 2.14; C6 -1.78 -0.50 3.12; H7 -1.47 -1.51 3.40; C8 -0.95 0.69 3.16; H9 -0.05 0.79 3.77; C10 -1.80 1.79 2.83; H11 -1.50 2.84 2.83; C12 -3.08 1.30 2.54; H13 -3.95 1.89 2.29; C14 -3.06 -0.12 2.71; H15 -3.92 -0.79 2.59; Ti(s) -0.26 0.38 -1.24; Al(s) 1.98 -1.04 0.05; Al(s) -2.32 -1.03 0.05; Al(s) 1.87 1.77 -0.03"}, "run_times": ["a search for a fragment's poses with the learned potential PET-MAD (99 atoms): 1,123 s on 16 vCPUs (AMD EPYC).", "relaxations with a learned potential, and not DFT (99 atoms): 61 s on one shared H100.", "rev-vdW-DF2 relaxation of a slab, 6 runs (84 to 99 atoms): 24 to 858 s each on 16 vCPUs (AMD EPYC, Intel Xeon).", "rev-vdW-DF2 single point on a slab, with a search for lower electronic states, 3 runs (84 to 99 atoms): 22 to 604 s each on 16 vCPUs (AMD EPYC, Intel Xeon).", "r²SCAN+rVV10 single point on a slab, with a search for lower electronic states, 2 runs (84 to 99 atoms): 85 to 134 s each on 16 vCPUs (AMD EPYC).", "optB88-vdW single point on a slab, with a search for lower electronic states, 2 runs (84 to 99 atoms): 35 to 46 s each on 16 vCPUs (AMD EPYC).", "RPBE single point on a slab, with a search for lower electronic states, 2 runs (84 to 99 atoms): 26 to 52 s each on 16 vCPUs (AMD EPYC).", "rev-vdW-DF2 force constants of an adsorbate by finite differences in the DFT code, 3 runs (99 atoms): 445 to 761 s each on 16 vCPUs (AMD EPYC, Intel Xeon)."]}